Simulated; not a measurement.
{"formula": "MgS2O7", "space_group": "P-1", "property": "dielectric response", "method": {"name": "r²SCAN perturbation theory, at 0 K", "program": "dft", "known_error": "In our tests against measurements, in r²SCAN, electronic permittivities of main-group and closed-shell compounds were typically 4% too high (65 crystals), and static ones under 20 were 4% off (85, mostly measured at room temperature)."}, "notes": ["The indices and the reflectance, at normal incidence, hold well below the gap and above the vibrations, and the polarisability is by Clausius and Mossotti's relation. A single permittivity is a mean over directions, and the single index and the reflectance follow from the mean electronic permittivity. The principal indices are listed lowest first, and the birefringence is their spread.", "Tensors have x along a and y in the plane of a and b, and a Born tensor is that of the atom at its site's listed position, with a row for each direction of the field. An element's sites are numbered in the structure's order.", "The listed frequencies are harmonic, at Γ and transverse, with each degenerate set given once. Stability away from Γ wasn't calculated.", "The remaining notes are on the crystal's structure and ground state.", "The gap in r²SCAN is typically 20 to 30% too narrow, by our tests."], "values": {"static_permittivity": 4.42, "electronic_permittivity": 2.23, "ionic_permittivity": 2.18, "refractive_index": 1.49, "principal_refractive_indices": [1.477, 1.49, 1.515], "birefringence": 0.038, "reflectance_below_the_gap": 0.039, "electronic_polarisability_Å3_per_formula_unit": 9.39, "static_permittivity_tensor": [[4.44, 0.28, 0.14], [0.28, 4.78, 0.43], [0.14, 0.43, 4.03]], "electronic_permittivity_tensor": [[2.24, 0.04, 0], [0.04, 2.27, 0.03], [0, 0.03, 2.2]], "born_charges_e": [{"site": "Mg1", "mean": 2.49, "tensor": [[2.49, 0.13, -0.28], [-0.22, 2.79, -0.01], [0.34, 0.08, 2.18]]}, {"site": "Mg2", "mean": 2.28, "tensor": [[2.64, -0.13, 0.13], [-0.16, 1.55, -0.01], [-0.36, 0.04, 2.64]]}, {"site": "S1", "mean": 3.41, "tensor": [[3.33, -0.04, 0.13], [0.39, 3.55, 0.14], [0.03, -0.41, 3.34]]}, {"site": "S2", "mean": 3.37, "tensor": [[3.37, 0.24, -0.09], [0.04, 3.61, 0.22], [-0.1, 0.64, 3.14]]}, {"site": "O1", "mean": -1.34, "tensor": [[-0.83, -0.07, 0.04], [-0.06, -1.88, 0.75], [0, 0.7, -1.31]]}, {"site": "O2", "mean": -1.24, "tensor": [[-1.4, -0.06, 0.49], [-0.02, -0.86, -0.05], [0.61, 0.08, -1.45]]}, {"site": "O3", "mean": -1.27, "tensor": [[-1.62, 0.42, 0.26], [0.65, -1.28, -0.22], [0.25, -0.29, -0.92]]}, {"site": "O4", "mean": -1.46, "tensor": [[-0.96, -0.64, -0.18], [-0.64, -2.38, -0.35], [-0.17, -0.4, -1.03]]}, {"site": "O5", "mean": -1.28, "tensor": [[-1.84, 0.45, -0.46], [0.22, -0.87, 0.1], [-0.47, 0.27, -1.12]]}, {"site": "O6", "mean": -1.34, "tensor": [[-1.57, -0.37, -0.57], [-0.45, -1.14, -0.42], [-0.57, -0.35, -1.31]]}, {"site": "O7", "mean": -1.23, "tensor": [[-1.04, 0.08, 0.46], [0.06, -0.91, -0.16], [0.43, -0.3, -1.75]]}], "infrared_active_frequencies_cm-1": [108, 124, 154, 164, 174, 219, 267, 271, 295, 310, 329, 347, 352, 380, 411, 461, 510, 561, 565, 592, 608, 662, 745, 769, 1087, 1137, 1277, 1280, 1300, 1307], "permittivity_that_each_adds": [0.01, 0.01, 0.1, 0.04, 0.06, 0.07, 0.04, 0.08, 0.29, 0.18, 0.16, 0.05, 0.19, 0.18, 0.1, 0.02, 0.02, 0.02, 0.05, 0.07, 0.04, 0.01, 0.05, 0.12, 0.02, 0.01, 0.02, 0.08, 0.06, 0.05], "other_optical_frequencies_cm-1": [61, 72, 108, 133, 143, 167, 197, 204, 272, 331, 349, 370, 460, 514, 552, 554, 572, 594, 657, 743, 767, 1084, 1152, 1258, 1263, 1279, 1375], "highest_polar_longitudinal_frequency_cm-1": 1382}, "structure": {"cell": {"a": 4.911, "b": 6.982, "c": 8.237, "alpha": 92.44, "beta": 94.7, "gamma": 105.99}, "sites": [["Mg", "1a", 0, 0, 0], ["Mg", "1h", 0.5, 0.5, 0.5], ["S", "2i", 0.0043, 0.643, 0.2662], ["S", "2i", 0.3685, 0.7505, 0.811], ["O", "2i", 0.0884, 0.8077, 0.1646], ["O", "2i", 0.1578, 0.3212, 0.6025], ["O", "2i", 0.1584, 0.8591, 0.8199], ["O", "2i", 0.2169, 0.5243, 0.8622], ["O", "2i", 0.2328, 0.558, 0.3148], ["O", "2i", 0.3974, 0.1893, 0.063], ["O", "2i", 0.4467, 0.7294, 0.647]], "relaxed_in": "r²SCAN", "starting_structure": "a calculated one from the Materials Project"}, "ground_state": {"method": "r²SCAN", "program": "dft", "energy_above_hull_meV_per_atom": 0, "magnetic_order": "none"}, "notes_on_the_results": {"notes": ["Of the 2.18 that the ions add to the mean permittivity, 0.29 comes from the vibration at 295 cm⁻¹ (kinetic energy 63% Mg and 31% O), 0.19 from that at 352 cm⁻¹ (57% Mg and 40% O) and 0.18 from that at 380 cm⁻¹ (52% O and 41% Mg). The lowest vibration that adds 0.1 or more is at 154 cm⁻¹ (81% O and 11% S), and adds 0.10. The polar vibrations' mean frequency, weighted by what each adds and taken over inverse squares, is 309 cm⁻¹. That leaves out those under 154 cm⁻¹, which together add only 0.01.", "The lowest optical vibration's kinetic energy is 77% O and 23% S, and the highest one's 55% O and 45% S.", "The structure's symmetry forbids piezoelectricity."]}, "run_times": {"this_property": ["r²SCAN DFPT Γ-point phonons, permittivity and Born charges with their ground state (20 atoms, 40 k-points): 5.7 min on 16 vCPUs (AMD EPYC)."]}}